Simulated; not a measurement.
{"formula": "InGaSnO5", "space_group": "P2/m", "property": "dielectric response", "method": {"name": "r²SCAN perturbation theory, at 0 K", "program": "dft", "known_error": "In our tests against measurements, in r²SCAN, electronic permittivities of main-group and closed-shell compounds were typically 4% too high (65 crystals), and static ones under 20 were 4% off (85, mostly measured at room temperature)."}, "notes": ["The indices and the reflectance, at normal incidence, hold well below the gap and above the vibrations, and the polarisability is by Clausius and Mossotti's relation. A single permittivity is a mean over directions, and the single index and the reflectance follow from the mean electronic permittivity. The principal indices are listed lowest first, and the birefringence is their spread.", "Tensors have x along a and y in the plane of a and b, and a Born tensor is that of the atom at its site's listed position, with a row for each direction of the field. An element's sites are numbered in the structure's order.", "The listed frequencies are harmonic, at Γ and transverse, with each degenerate set given once. Stability away from Γ wasn't calculated.", "The values leave out spin–orbit coupling.", "The remaining notes are on the crystal's structure and ground state.", "The gap of an oxide of Zn, Cd, In or tetravalent Sn in r²SCAN is often half the real one."], "structure": {"cell": {"a": 10.911, "b": 3.216, "c": 11.845, "beta": 99.16}, "sites": [["In", "2m", 0.3819, 0, 0.3299], ["In", "2n", 0.3031, 0.5, 0.0766], ["Ga", "2m", 0.4008, 0, 0.8483], ["Ga", "2n", 0.0853, 0.5, 0.2645], ["Sn", "1a", 0, 0, 0], ["Sn", "1c", 0, 0, 0.5], ["Sn", "2n", 0.3095, 0.5, 0.5926], ["O", "2m", 0.0482, 0, 0.334], ["O", "2m", 0.1852, 0, 0.0271], ["O", "2m", 0.3012, 0, 0.706], ["O", "2m", 0.3091, 0, 0.4845], ["O", "2m", 0.4273, 0, 0.1503], ["O", "2n", 0.0035, 0.5, 0.1156], ["O", "2n", 0.1156, 0.5, 0.548], ["O", "2n", 0.2538, 0.5, 0.2567], ["O", "2n", 0.3721, 0.5, 0.9164], ["O", "2n", 0.4953, 0.5, 0.636]], "relaxed_in": "r²SCAN", "starting_structure": "a calculated one from the Materials Project"}, "values": {"static_permittivity": 9.77, "electronic_permittivity": 3.8, "ionic_permittivity": 5.97, "refractive_index": 1.95, "principal_refractive_indices": [1.91, 1.937, 1.999], "birefringence": 0.089, "reflectance_below_the_gap": 0.104, "electronic_polarisability_Å3_per_formula_unit": 11.8, "static_permittivity_tensor": [[9.56, 0, -0.46], [0, 8.75, 0], [-0.46, 0, 11.0]], "electronic_permittivity_tensor": [[3.68, 0, 0.05], [0, 4.0, 0], [0.05, 0, 3.72]], "born_charges_e": [{"site": "In1", "mean": 3.22, "tensor": [[2.9, 0, 0.05], [0, 3.43, 0], [-0.17, 0, 3.33]]}, {"site": "In2", "mean": 3.3, "tensor": [[3.13, 0, -0.11], [0, 3.43, 0], [-0.15, 0, 3.33]]}, {"site": "Ga1", "mean": 2.89, "tensor": [[2.66, 0, -0.17], [0, 3.03, 0], [0.16, 0, 2.99]]}, {"site": "Ga2", "mean": 2.94, "tensor": [[2.76, 0, -0.09], [0, 2.97, 0], [0.07, 0, 3.08]]}, {"site": "Sn1", "mean": 4.1, "tensor": [[4.17, 0, 0.95], [0, 4.52, 0], [0.59, 0, 3.61]]}, {"site": "Sn2", "mean": 4.26, "tensor": [[4.29, 0, -0.51], [0, 4.54, 0], [-0.49, 0, 3.94]]}, {"site": "Sn3", "mean": 4.08, "tensor": [[4.25, 0, 0.61], [0, 4.55, 0], [0.49, 0, 3.46]]}, {"site": "O1", "mean": -2.06, "tensor": [[-1.53, 0, 0.68], [0, -2.4, 0], [0.56, 0, -2.25]]}, {"site": "O2", "mean": -2.02, "tensor": [[-2.62, 0, -0.4], [0, -2.09, 0], [-0.36, 0, -1.35]]}, {"site": "O3", "mean": -2.02, "tensor": [[-1.38, 0, -0.27], [0, -2.2, 0], [-0.35, 0, -2.5]]}, {"site": "O4", "mean": -2.06, "tensor": [[-1.53, 0, 0.27], [0, -2.33, 0], [0.33, 0, -2.31]]}, {"site": "O5", "mean": -2.09, "tensor": [[-2.35, 0, -0.08], [0, -1.94, 0], [-0.06, 0, -1.97]]}, {"site": "O6", "mean": -2.08, "tensor": [[-1.4, 0, -0.47], [0, -2.2, 0], [-0.31, 0, -2.64]]}, {"site": "O7", "mean": -2.17, "tensor": [[-2.9, 0, -0.47], [0, -2.28, 0], [-0.33, 0, -1.34]]}, {"site": "O8", "mean": -2.09, "tensor": [[-2.39, 0, -0.1], [0, -1.92, 0], [-0.08, 0, -1.96]]}, {"site": "O9", "mean": -2.03, "tensor": [[-1.48, 0, 0.69], [0, -2.43, 0], [0.5, 0, -2.19]]}, {"site": "O10", "mean": -1.99, "tensor": [[-2.37, 0, -0.34], [0, -2.14, 0], [-0.35, 0, -1.45]]}], "infrared_active_frequencies_cm-1": [55, 81, 82, 92, 112, 114, 121, 137, 138, 146, 151, 164, 177, 190, 199, 211, 233, 245, 250, 269, 287, 298, 316, 332, 336, 369, 374, 398, 409, 409, 417, 425, 463, 503, 514, 526, 558, 568, 573, 586, 598, 624, 651, 673, 705, 708, 737, 756], "permittivity_that_each_adds": [0.04, 0.01, 0.02, 0.01, 0.0, 0.34, 0.02, 0.22, 0.0, 0.04, 0.0, 0.16, 0.3, 0.09, 0.17, 0.07, 0.25, 0.23, 0.05, 0.17, 0.23, 0.1, 0.3, 0.18, 0.21, 0.05, 0.21, 0.08, 0.16, 0.2, 0.07, 0.44, 0.44, 0.03, 0.04, 0.01, 0.07, 0.19, 0.27, 0.29, 0.05, 0.01, 0.07, 0.02, 0.02, 0.02, 0.02, 0.0], "other_optical_frequencies_cm-1": [73, 80, 93, 95, 112, 118, 121, 126, 128, 143, 164, 179, 191, 206, 213, 237, 252, 282, 287, 315, 335, 347, 370, 373, 402, 406, 409, 413, 438, 449, 488, 502, 511, 555, 570, 593, 594, 614, 648, 666, 688, 702, 730, 753, 771], "highest_polar_longitudinal_frequency_cm-1": 766}, "ground_state": {"method": "r²SCAN", "program": "dft", "energy_above_hull_meV_per_atom": 15, "magnetic_order": "none"}, "notes_on_the_results": {"notes": ["Of the 5.97 that the ions add to the mean permittivity, 0.44 comes from the vibration at 425 cm⁻¹ (kinetic energy 85% O and 11% Sn). The lowest vibration that adds 0.1 or more is at 114 cm⁻¹ (41% Sn, 34% O and 18% Ga), and adds 0.34. The polar vibrations' mean frequency, weighted by what each adds and taken over inverse squares, is 243 cm⁻¹. That leaves out those under 114 cm⁻¹, which together add only 0.08.", "The lowest optical vibration's kinetic energy is 48% Sn, 23% O and 19% In, and the highest one's 94% O.", "The structure's symmetry forbids piezoelectricity."]}, "run_times": {"this_property": ["r²SCAN DFPT Γ-point phonons, permittivity and Born charges with their ground state (32 atoms, 42 k-points, further k-points of its own for the field's response): 4.5 min on 16 vCPUs (AMD EPYC)."]}}